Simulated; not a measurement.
{"formula": "Ba2UTiTe7", "space_group": "Pnma", "property": "magnetic ground state among collinear orders", "method": {"name": "r²SCAN+rVV10", "program": "dft", "known_error": "On compounds of Ce, Yb and the actinides in our tests, it told rightly whether a magnet has a net moment or is an antiferromagnet in 29 of 41, and gave moments to 30 of 43 that have no magnetic order. Its competing phases and elements may have used any of our builds. Put on one zero, their energies agreed within 0.13 meV per atom in nine of ten, but about one magnetic run in fifty ended in another state."}, "notes": ["The moments are spins alone, and a site's is that within a sphere whose radius is about 0.4 of its atom's shortest bond.", "A label such as Te1 counts that element's sites, in the structure's order.", "The values with spin–orbit coupling rest on a further run, with no atom moved and the spins started along c. All the others leave it out. A small change in an actinide's spin doesn't show that the coupling matters little.", "The polarisation is averaged over about 0.1 eV.", "A partly filled 5f shell has several states in r²SCAN, and a calculation can end in one that is up to 0.1 eV per atom above the lowest, with another gap and another ranking of the magnetic orders. In our tests, r²SCAN's volumes for metals with moments on uranium ran from 4% too small to 7% too large.", "The moments on uranium are the spins alone, without the orbital moment, which opposes the spin and is usually as large or larger. The real moments on uranium, and their order, may be quite different, and in many such metals they vanish.", "DFT can miss strong correlation in the 5f bands of uranium, so the real states at the Fermi level may be quite different.", "r²SCAN+rVV10 can give a metal moments that are too large, or that the real one lacks, and can choose the wrong order."], "caution": "Some of these results are doubtful; see the notes after them.", "structure": {"cell": {"a": 12.619, "b": 6.185, "c": 18.762}, "sites": [["Ba", "4c", 0.0554, 0.25, 0.2254], ["Ba", "4c", 0.174, 0.25, 0.5591], ["U", "4c", 0.2076, 0.25, 0.8758], ["Ti", "4a", 0, 0, 0], ["Te", "4c", 0.178, 0.25, 0.0413], ["Te", "4c", 0.3624, 0.25, 0.4169], ["Te", "4c", 0.4591, 0.25, 0.6233], ["Te", "8d", 0.0794, 0.5004, 0.3991], ["Te", "8d", 0.1914, 0.0007, 0.7313]], "relaxed_in": "r²SCAN+rVV10", "starting_structure": "a calculated one from the Materials Project"}, "values": {"magnetic_order": "ferromagnetic", "kind_of_order_is_decided_in_this_method": false, "net_moment_μB_per_formula_unit": 2.4, "magnetisation_T": 0.076, "site_moments_μB": {"U": 2.31, "Ti": 0.27, "Te1": -0.04, "Te2": -0.04, "Te3": -0.03, "Te4": -0.06, "Te5": -0.05}, "spin_polarisation_at_fermi_level_percent": 41, "with_spin_orbit": {"sizes_of_spin_moments_μB": {"U": 2.12, "Ti": 0.19}, "net_spin_moment_μB_per_formula_unit": 1.91}, "without_it_on_the_same_k_points": {"sizes_of_spin_moments_μB": {"U": 2.29, "Ti": 0.16}, "net_spin_moment_μB_per_formula_unit": 1.97}, "list_of_orders": [{"order": "spins opposed in none of the Ti–U pairs at 3.83 Å, all at 5.81 Å, all of the U–U pairs at 6.18 Å and half at 7.88 Å (0.6 μB on only half of the Ti)", "energy_meV_per_magnetic_atom": -11.4}, {"order": "spins opposed in none of the Ti–U pairs at 3.83 Å, all at 5.81 Å, all of the U–U pairs at 6.18 Å and none at 7.88 Å (0.7 μB on only half of the Ti)", "energy_meV_per_magnetic_atom": -2.8}, {"order": "spins opposed in none of the Ti–U pairs at 3.83 Å, all at 5.81 Å, all of the U–U pairs at 6.18 Å and all at 7.88 Å (0.7 μB on only half of the Ti)", "energy_meV_per_magnetic_atom": -2.7}, {"order": "parallel spins", "energy_meV_per_magnetic_atom": 0}]}, "ground_state": {"method": "r²SCAN+rVV10", "program": "dft", "energy_above_hull_meV_per_atom": 0}, "notes_on_the_results": {"notes": ["By their coarse meshes of k-points, the list's energies can be several meV off.", "The magnetic order is undecided, since the lowest states are too close to rank with confidence. One of them has opposed spins and no net moment, and the values are for another. The pairs that Te bridges at over 140° are Ti–Te–U at 5.81 Å (144°).", "This is the lowest state found from 11 collinear starts. The list's distances and energies, per U, are from rougher runs with fewer k-points, on the structure relaxed from parallel spins. With the two compared states relaxed and with the full k-points, the best other state lies 1.3 meV per U higher. The list leaves out further states, from −1.6 up."]}}